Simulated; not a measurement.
{"formula": "Co3Ni2Ir2", "space_group": "C2/m", "property": "electric field gradients and quadrupole couplings", "method": {"name": "r²SCAN", "program": "our DFT code", "known_error": "These runs use our DFT code's usual PAW data, as the ground state did."}, "notes": ["The gradients are for atoms at rest. Vzz is the tensor's principal value of largest size. A coupling is the size of eQVzz/h, for the isotope's tabulated quadrupole moment Q (Stone, IAEA, INDC(NDS)-0833, 2021). A site's number counts its element's sites in the structure's order.", "Spin–orbit coupling is left out, which can move the gradients at and beside Ir. In our tests it moved some heavy elements' by next to nothing, and Bi's in Bi₂Se₃ by over half.", "The gradients are those of the magnetic state, whose order, uneven filling of the orbitals or slight distortion can give a site a gradient or an asymmetry that the structure's symmetry forbids. Where it makes a site's atoms differ, the largest is given. An NQR line leaves out the hyperfine field of that order, which would split it.", "The remaining notes are on the crystal's structure and ground state.", "r²SCAN puts the magnetic metals Cr, Fe and Co too low in energy beside many of their compounds, so one that has been made can seem unstable, most of all where that element is among its competing phases.", "The magnetic orders were compared without spin–orbit coupling, which is strong on Ir, and can change which is lowest.", "r²SCAN can give a metal moments that are too large, or that the real one lacks, and can choose the wrong order."], "caution": "Some of these results are doubtful; see the notes after them.", "values": {"sites": {"Co1": {"Vzz_1e21_V_per_m2": -1.54, "asymmetry": 0.37, "isotope": "59Co", "quadrupole_coupling_size_MHz": 15.6, "highest_NQR_line_MHz": 3.3}, "Co2": {"Vzz_1e21_V_per_m2": 2.71, "asymmetry": 0.41, "isotope": "59Co", "quadrupole_coupling_size_MHz": 27.5, "highest_NQR_line_MHz": 5.8}, "Ni": {"Vzz_1e21_V_per_m2": -0.93, "asymmetry": 0.95, "isotope": "61Ni", "quadrupole_coupling_size_MHz": 3.63, "highest_NQR_line_MHz": 2.07}, "Ir": {"Vzz_1e21_V_per_m2": -4.32, "asymmetry": 0.04, "Vzz_axis": "along its bonds to Co and Ir", "isotope": "191Ir", "quadrupole_coupling_size_MHz": 85.2, "highest_NQR_line_MHz": 42.6}}}, "structure": {"cell": {"a": 8.008, "b": 3.645, "c": 5.83, "beta": 99.75}, "sites": [["Co", "2a", 0, 0, 0], ["Co", "4i", 0.2896, 0, 0.85], ["Ni", "4i", 0.1443, 0, 0.4322], ["Ir", "4i", 0.4231, 0, 0.278]], "relaxed_in": "r²SCAN", "starting_structure": "a calculated one from the Alexandria database"}, "ground_state": {"method": "r²SCAN", "program": "our DFT code", "energy_above_hull_meV_per_atom": 37, "magnetic_order": "ferromagnetic"}, "notes_on_the_results": {"notes": ["By Löwdin's projections in our DFT code, Ir's d orbitals hold 8.10 electrons, and dxy + dx²−y² − (dxz + dyz)/2 − dz² is +0.03, with z along the axis of Vzz. These counts move charge from anions to cations, so they compare only between sites with like neighbours, and to about 0.03 electron. A positive imbalance makes Vzz more positive, but uneven p orbitals, which aren't counted, often outweigh it.", "The gradient at Ir is less sure than the known error says.", "The gradient at Ni is less sure than the known error says. In our repeats of gradients over 0.3 × 10²¹ V/m² that passed our other checks, our DFT code's and VASP's sizes differed by over a quarter at 17 of 48 sites of Ni, against 4% of the sites of most other elements.", "At Co1, Co2 and Ni, a coarser mesh of k-points may change the gradient by up to a quarter, or by 0.04 × 10²¹ V/m² where it is small.", "Where the asymmetry is near 1, Vzz's sign and axis say little."]}, "run_times": {"this_property": ["Our DFT code, r²SCAN single point with electric field gradients (7 atoms, 5,082 k-points, spin-polarised): 4.2 min on 16 vCPUs (Intel Xeon).", "Our DFT code, r²SCAN single point with electric field gradients on a coarser k-mesh as a check (7 atoms, 2,400 k-points, spin-polarised): 2.1 min on 16 vCPUs (Intel Xeon).", "Our DFT code, r²SCAN single point (7 atoms, 1,176 k-points, spin-polarised): 2.1 min on 16 vCPUs (Intel Xeon).", "Together these used 2.3 vCPU-hours."]}}